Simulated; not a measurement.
{"formula": "SrCePd2Sn4", "space_group": "Amm2", "property": "electric field gradients and quadrupole couplings", "method": {"name": "r²SCAN", "program": "our DFT code", "known_error": "In our tests on 74 crystals, none a known magnet or with a U, 83 quadrupole couplings lay typically 10% from the measured ones, but small ones can be far off, and in four salts with nearly degenerate d orbitals Fe's Mössbauer splittings were mostly 1.6 to 3 times too large."}, "notes": ["The gradients are for atoms at rest. Vzz is the tensor's principal value of largest size. A coupling is the size of eQVzz/h, for the isotope's tabulated quadrupole moment Q (Stone, IAEA, INDC(NDS)-0833, 2021). A site's number counts its element's sites in the structure's order.", "Spin–orbit coupling is left out, which can move the gradients at and beside Ce and Sn. In our tests it moved some heavy elements' by next to nothing, and Bi's in Bi₂Se₃ by over half.", "The gradients are those of the magnetic state, whose order, uneven filling of the orbitals or slight distortion can give a site a gradient or an asymmetry that the structure's symmetry forbids. Where it makes a site's atoms differ, the largest is given. An NQR line leaves out the hyperfine field of that order, which would split it.", "The remaining notes are on the crystal's structure and ground state.", "r²SCAN leaves the 4f electron of trivalent Ce at the Fermi level, which can make an insulator a metal. A partly filled 4f shell has several states in r²SCAN, and a calculation can end in one that is up to 0.1 eV per atom above the lowest.", "r²SCAN can give a metal moments that are too large, or that the real one lacks, and can choose the wrong order."], "caution": "Some of these results are doubtful; see the notes after them.", "structure": {"cell": {"a": 4.58, "b": 4.578, "c": 19.551}, "sites": [["Sr", "2a", 0, 0, 0], ["Ce", "2b", 0.5, 0, 0.2209], ["Pd", "2a", 0, 0, 0.7828], ["Pd", "2b", 0.5, 0, 0.4305], ["Sn", "2a", 0, 0, 0.3577], ["Sn", "2a", 0, 0, 0.6509], ["Sn", "2b", 0.5, 0, 0.5663], ["Sn", "2b", 0.5, 0, 0.8565]], "relaxed_in": "r²SCAN", "starting_structure": "a calculated one from the Open Quantum Materials Database"}, "values": {"sites": {"Sr": {"Vzz_1e21_V_per_m2": 2.69, "asymmetry": 0.45, "isotope": "87Sr", "quadrupole_coupling_size_MHz": 19.9, "highest_NQR_line_MHz": 3.26}, "Ce": {"Vzz_1e21_V_per_m2": null}, "Pd1": {"Vzz_1e21_V_per_m2": -1.93, "asymmetry": 0.43, "Vzz_axis": "along c (towards a neighbouring Sn)", "isotope": "105Pd", "quadrupole_coupling_size_MHz": 30.8, "highest_NQR_line_MHz": 8.94}, "Pd2": {"Vzz_1e21_V_per_m2": -2.51, "asymmetry": 0.06, "Vzz_axis": "along c (towards a neighbouring Sn)", "isotope": "105Pd", "quadrupole_coupling_size_MHz": 40.0, "highest_NQR_line_MHz": 12.0}, "Sn1": {"Vzz_1e21_V_per_m2": -15.4, "asymmetry": 0.19}, "Sn2": {"Vzz_1e21_V_per_m2": 7.87, "asymmetry": 0.24}, "Sn3": {"Vzz_1e21_V_per_m2": 7.78, "asymmetry": 0.02}, "Sn4": {"Vzz_1e21_V_per_m2": -15.3, "asymmetry": 0.07}}}, "ground_state": {"method": "r²SCAN", "program": "our DFT code", "energy_above_hull_meV_per_atom": 5, "magnetic_order": "antiferromagnetic", "kind_of_order_is_decided_in_this_method": false}, "notes_on_the_results": {"notes": ["In 10²¹ V/m², Vzz comes out as +6.1 (asymmetry 0.58) at Ce. That isn't given as a value, since the f shell may be partly filled, and this calculation can't be relied on for which of its orbitals are filled.", "At Pd1, a coarser mesh of k-points changes the gradient by 13%.", "At Pd2, a coarser mesh of k-points changes the gradient by 8%.", "By Löwdin's projections, Pd1's d orbitals hold 9.33 electrons, and dxy + dx²−y² − (dxz + dyz)/2 − dz² is −0.04, with z along the axis of Vzz; Pd2's d orbitals hold 9.35 electrons, and dxy + dx²−y² − (dxz + dyz)/2 − dz² is −0.03, with z along the axis of Vzz. These counts move charge from anions to cations, so they compare only between sites with like neighbours, and to about 0.03 electron. A positive imbalance makes Vzz more positive, but uneven p orbitals, which aren't counted, often outweigh it.", "The gradient at Pd1 and Pd2 is what is left of large parts that cancel. In our repeats of gradients over 0.3 × 10²¹ V/m² that passed our other checks, our DFT code's and VASP's sizes differed by over a quarter at 3 of 36 sites of Pd and 12 of 55 of Pt.", "At Sr, Sn1, Sn2, Sn3 and Sn4, a coarser mesh of k-points may change the gradient by up to a quarter, or by 0.04 × 10²¹ V/m² where it is small.", "The remaining notes are on the crystal's structure and ground state.", "The magnetic order is undecided, since the lowest states are too close to rank with confidence."]}, "run_times": {"this_property": ["Our DFT code, r²SCAN single point with electric field gradients, 2 runs (16 atoms, spin-polarised): 79 s (240 k-points) and 2.1 min (480 k-points) on 16 vCPUs (AMD EPYC).", "Our DFT code, r²SCAN single point (16 atoms, 288 k-points, spin-polarised): 99 s on 16 vCPUs (AMD EPYC).", "Together these used 81 vCPU-minutes."]}}